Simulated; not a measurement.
{"formula": "RaHfSi3O9", "space_group": "P-6c2", "property": "electric field gradients and quadrupole couplings", "method": {"name": "r²SCAN", "program": "dft", "known_error": "In our tests on 74 crystals, 83 quadrupole couplings of various elements lay typically 10% from the measured ones, and within 25% four times in five, though small ones can be far off."}, "notes": ["The gradients are for atoms at rest. Vzz is the tensor's principal value of largest size. A coupling is the size of eQVzz/h, for the isotope's tabulated quadrupole moment Q (Stone, IAEA, INDC(NDS)-0833, 2021). A site's number counts its element's sites in the structure's order.", "Spin–orbit coupling is left out, which can move the gradients at and beside Hf. In our tests it moved some heavy elements' by next to nothing, and Bi's in Bi₂Se₃ by over half.", "We haven't compared a gradient at Ra with measurement, so the known error doesn't cover it.", "The remaining notes are on the crystal's structure and ground state.", "Nearly all the compounds of Ra from which the hull is built are copies of like elements' compounds, so a missing competing phase is likelier than usual.", "The gap in r²SCAN is typically 20 to 30% too narrow, by our tests."], "values": {"sites": {"Ra": {"Vzz_1e21_V_per_m2": 33.7, "asymmetry": 0.0}, "Hf": {"Vzz_1e21_V_per_m2": -1.34, "asymmetry": 0.0, "isotope": "177Hf", "quadrupole_coupling_size_MHz": 109, "highest_NQR_line_MHz": 23.3}, "Si": {"Vzz_1e21_V_per_m2": 2.76, "asymmetry": 0.53}, "O1": {"Vzz_1e21_V_per_m2": 7.91, "asymmetry": 0.39, "Vzz_axis": "at right angles to c", "isotope": "17O", "quadrupole_coupling_size_MHz": 4.89, "highest_NQR_line_MHz": 1.43}, "O2": {"Vzz_1e21_V_per_m2": 5.15, "asymmetry": 0.4, "Vzz_axis": "towards a neighbouring Si", "isotope": "17O", "quadrupole_coupling_size_MHz": 3.19, "highest_NQR_line_MHz": 0.929}}}, "structure": {"cell": {"a": 6.842, "c": 10.029}, "sites": [["Ra", "2a", 0, 0, 0], ["Hf", "2c", "1/3", "2/3", 0], ["Si", "6k", 0.4494, 0.0534, 0.25], ["O", "6k", 0.421, 0.2788, 0.25], ["O", "12l", 0.0864, 0.4149, 0.117]], "relaxed_in": "r²SCAN", "starting_structure": "a guess, made by putting other elements into another crystal's structure, with its cell estimated from like compounds, by learned potentials and a fit to DFT's volumes"}, "ground_state": {"method": "r²SCAN", "program": "dft", "energy_above_hull_meV_per_atom": 0, "magnetic_order": "none"}, "notes_on_the_results": {"notes": ["By Löwdin's projections, O1's p orbital along the axis of Vzz holds 1.59 electrons, and the two across it 1.80 each on average; O2's p orbital along the axis of Vzz holds 1.63 electrons, and the two across it 1.75 each on average. These counts move charge from anions to cations, so they compare only between sites with like neighbours, and to about 0.03 electron. In our tests such counts followed large changes of a gradient, but not always those of about 10%."]}, "run_times": {"this_property": ["r²SCAN single point with electric field gradients (28 atoms, 144 k-points): 70 s on 4 vCPUs (Intel Xeon).", "r²SCAN single point (28 atoms, 144 k-points): 86 s on 4 vCPUs (Intel Xeon).", "Together these used 10 vCPU-minutes."]}}